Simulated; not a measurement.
{"film": "amorphous InGaZnO₄ of low density (5.53 g/cm³)", "defect": "an oxygen vacancy", "method": "Plane-wave PAW DFT in VASP 6.6.1, with the potentials In_d, Ga_d_GW, Zn, O and H, at 450 eV, in a periodic amorphous cell of about 72 metal atoms, made self-consistent at the one k-point (¼, ¼, ¼). Each run begins with a rough one in PBEsol, which in a charged cell gives a BRMIX warning, as it starts from neutral atoms. Every run is a single point at a structure that r²SCAN relaxed in our DFT code, in a cell that a learned potential had quenched. A defect's structure is a minimum from a search about one site. It needn't be the lowest there, nor its charge the stable one. The cell has one defect for about 100 O, and a uniform background cancels any charge. Its O are matched to the perfect film's by the least movement, which also names any vacant site, and a distance from the defect is from the nearest of that site and its H. r²SCAN and LAK are meta-GGAs, and HSE06 is a screened hybrid. A quadrupole coupling, as NMR sees it, is C_Q = eQV_zz/h, where V_zz is the largest principal value in size of the electric field gradient at the nucleus, with the atoms at rest and no spin. η is that tensor's asymmetry, from 0 to 1, and near 1 the sign of C_Q means little. Q is 2.85783 for ²H, −25.58 for ¹⁷O, 772 for ¹¹⁵In, 107 for ⁷¹Ga and 122 for ⁶⁷Zn, in mb (Pyykkö, Mol. Phys. 116, 1328, 2018), the last good to 8%. The cores are frozen, so their polarisation is left out. The atoms described are any H, any hydroxyl's O, the nearest metal to any H on metal and, where electrons are trapped, the nearby metal or pair of metals whose spheres gain most s electrons in r²SCAN. Beside an H, those must also match the metals that hold the electrons in our DFT code. If that leaves no O or no metal, the most changed one is added, which is that within 4 Å whose 1s level the defect moves most, up or down. In, Ga and Zn count as bonded to O within 2.65, 2.35 and 2.5 Å, and to H within 2.45, 2.2 and 2.25, and H to O within 1.3.", "film's_making": "The film is modelled by 8 cubic, periodic and stoichiometric cells of 168 atoms, with no surface and no hydrogen of their own. A learned potential cooled each from a melt, at 10 K/ps from 1,900 to 700 K, in a swollen box that it then released, which left it less dense, with wider voids. r²SCAN relaxed the cells to zero pressure, though a cube keeps a shear stress of about 1 GPa, and aged them: it put a vacancy (neutral, and +2) or a proton at each O, or a hydride beside each metal atom, relaxed, undid that and relaxed again, and kept any form that was over 0.04 eV lower with no O–O or metal–metal bond. A wider search can still find lower ones. A sputtered or ALD film isn't made so, and its structure may differ.", "known_errors": "Against PySCF's r²SCAN with all electrons in 11 small molecules, the gradients at In, Ga and Zn were on average 10 to 12% too small with the usual potentials, and 2 to 4% with semicore ones, which free the next s and p shells. With either they were about 4% too small at O, and 3% too large at H. In four cells of amorphous InGaZnO₄, semicore potentials raised In's by 10%, Ga's by 9% and Zn's by 4%. No value here is corrected for that. In five defects' cells with the usual potentials, a cutoff of 600 eV or four k-points moved an element's in r²SCAN by under 1% on average. No larger cell was tried, and no second code has repeated a film.", "lab_check": "Against seven measured couplings of Zn, Ga and O in crystalline oxides and hydroxides, r²SCAN's median miss was 20%, which misses our bar of 15%, LAK's 20% and HSE06's 18%. r²SCAN's were 20 to 26% too small at three Ga, 43% at the one Zn, and up to 17% too large at three O. With semicore potentials, which we tried afterwards, its median miss was 18%. We found none at In or H, or in a film.", "series": "Quadrupole couplings: oxygen vacancies in amorphous InGaZnO₄ of low density (5.53 g/cm³)", "cell": {"name": "cell 7, site 136", "atoms_with_no_defect": "In24 Ga24 Zn24 O96", "side_Å": 13.14, "film's_density_g/cm³": 5.53}, "charge": "0", "metals_about_the_vacant_site_in_the_perfect_film": "InGaZn", "atoms_within_4_Å_of_the_defect_or_described_below,_by_their_numbers_in_this_cell,_xyz_in_Å": "the vacant site: 0.00 0.00 0.00; Zn 57: 0.31 1.15 1.80; In 4: -1.91 -0.74 -0.75; O 156: 0.21 2.26 -0.32; Ga 31: 1.34 1.49 -1.66; O 109: 0.66 0.16 -2.75; O 154: -1.07 0.17 2.63; O 130: -0.85 -2.78 0.24; O 162: 2.16 0.36 2.26; O 152: 2.90 1.02 -0.92; O 99: -2.95 1.28 -0.16; Zn 62: -1.27 -2.06 2.15; Zn 67: -1.75 2.73 -0.73; In 16: 0.95 -3.20 -0.63; O 83: -2.89 -1.40 1.17; Zn 54: 3.45 0.21 0.76; In 6: -3.18 0.52 2.00; O 128: 2.17 -2.38 -2.01; O 102: 1.23 2.84 2.22; Ga 32: 1.21 3.64 0.47; O 108: 0.54 -2.29 3.08; Ga 41: 1.54 -1.31 -3.42", "about_this_form": ["In r²SCAN this form's highest filled level lies over the conduction edge or within 0.3 eV of it, so in a larger cell the band may take its electrons."], "nuclei": [{"nucleus": "¹⁷O of atom 156", "is": "the most changed O within 4 Å", "neighbours_(and_how_many_O_each_metal_has)": "Ga at 1.88 Å (4 O), Ga at 1.91 Å (4 O), Zn at 2.06 Å (4 O), Zn at 2.40 Å (4 O)", "from_the_defect_Å": 2.29, "in_the_perfect_film": "Ga at 1.82 Å (4 O), Ga at 1.89 Å (4 O), Zn at 1.97 Å (4 O)", "moved_from_there_Å": 0.68, "in_the_perfect_film_in_r²SCAN": {"C_Q_MHz": 5.88, "η": 0.01}, "C_Q_MHz": {"r²SCAN": 2.7, "LAK": 2.5, "HSE06": 2.86}, "η": {"r²SCAN": 0.14, "LAK": 0.15, "HSE06": 0.13}}, {"nucleus": "¹¹⁵In of atom 4", "is": "a metal with a share of the trapped electrons", "neighbours": "O at 2.11, 2.25, 2.34 and 2.50 Å; nearest metal In at 3.25 Å", "from_the_defect_Å": 2.19, "in_the_perfect_film": "O at 2.07, 2.11, 2.13, 2.19 and 2.24 Å; nearest metal In at 3.20 Å", "moved_from_there_Å": 0.22, "s_electrons_gained_in_r²SCAN": 0.21, "in_the_perfect_film_in_r²SCAN": {"C_Q_MHz": 289, "η": 0.77}, "C_Q_MHz": {"r²SCAN": -267, "LAK": -270, "HSE06": -299}, "η": {"r²SCAN": 0.37, "LAK": 0.39, "HSE06": 0.35}}], "other_atoms_within_4_Å": {"columns": "the atom (and its neighbours), its distance from the defect in Å, C_Q in MHz in the perfect film in r²SCAN, the same here in r²SCAN, LAK and HSE06, and η here in r²SCAN", "rows": ["Zn 57 (4 O) 2.16 20.2 -32.8 -33.1 -34.2 0.64", "Ga 31 (4 O) 2.60 14.0 19.7 19.5 20.3 0.86", "O 109 (Ga3) 2.83 4.34 -3.56 -3.35 -3.74 0.90", "O 154 (InZn3) 2.84 1.62 2.94 2.81 2.95 0.86", "O 130 (In3Zn, was In3) 2.91 3.36 3.18 2.92 3.80 0.76", "O 162 (GaZn3) 3.15 -2.93 -2.65 -2.48 -2.77 0.82", "O 152 (InGaZn) 3.21 5.39 5.57 5.19 5.76 0.61", "O 99 (In2GaZn) 3.22 -2.72 -2.98 -2.89 -3.03 0.71", "Zn 62 (5 O, was 4 O) 3.23 -26.4 21.8 22.3 22.0 0.93", "Zn 67 (4 O) 3.33 9.5 8.0 8.2 8.1 0.74", "In 16 (4 O) 3.39 319 283 -279 -307 1.00", "O 83 (In3Zn) 3.42 1.54 -1.80 -1.68 -1.96 0.32", "Zn 54 (4 O) 3.54 31.7 29.3 29.9 29.7 0.60", "In 6 (6 O) 3.79 -227 229 227 240 0.97", "O 128 (InGaZn) 3.79 -4.69 -4.71 -4.39 -4.89 0.98", "O 102 (GaZn3) 3.80 2.21 1.50 1.41 1.59 0.52", "Ga 32 (4 O) 3.86 19.5 19.4 19.5 20.2 0.32", "O 108 (Ga2Zn) 3.87 5.07 5.22 4.85 5.43 0.69", "Ga 41 (4 O) 3.97 17.8 17.6 17.8 18.2 0.66"]}, "run_times": ["r²SCAN ground state, with core levels and field gradients, in VASP, 2 runs (167 to 168 atoms): 681 to 766 s each on 16 vCPUs (AMD EPYC, Intel Xeon).", "LAK ground state, with core levels and field gradients, in VASP (167 atoms): 660 s on 16 vCPUs (Intel Xeon).", "HSE06 ground state, with core levels and field gradients, in VASP (167 atoms): 3,706 s on 16 vCPUs (AMD EPYC)."]}